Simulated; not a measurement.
{"formula": "Al2Si2O5(OH)4", "space_group": "Cc", "property": "surface energy and band edges", "of": {"face": "(0 1 0)", "termination": "SiO (out of AlSiO2H), with O at 0.61 Å, O at 0.96 Å, H at 1.18 Å, AlOH (out of AlSiO2H) at 1.40 Å and SiO2 at 1.62 Å beneath it as cut"}, "method": {"name": "r²SCAN+rVV10 on a slab, with HSE06 for the band edges that are marked so", "program": "dft", "known_error": "In our tests on ten faces, ionisation energies were on average 0.4 eV off in HSE06 and 0.8 in r²SCAN, and up to 1.1 and 1.7 too low (MgO), and seven faces' affinities 0.3 and 0.4 eV off on average, and up to 0.9 and 1.2; the surface energy is untested."}, "notes": ["The cut parts groups that share a corner in the crystal, and leaves the bridging O on only one of them. Such a face may bond again in a way that wasn't found, and lie much lower.", "The band edges are the crystal's own, and leave out the face's states in the gap.", "Layers, chains or molecules can stay where the learned potential left them, with forces under the limit, so the outer atoms' moves are unsure.", "The cut isn't flat, but goes round some atoms.", "The cut breaks 5.5 Al–O (1.85 to 2.01 Å) and 2.7 Si–O (1.63 Å) bonds per nm², besides 2.7 H···O (2.18 Å) hydrogen bonds, for the two new faces together.", "The slab is bare and stoichiometric. A learned potential (PET-OMat) chose its cut and starting positions, from which r²SCAN+rVV10 relaxed it, with its middle held. A reconstruction may have been missed.", "The remaining notes are on the crystal's structure and ground state.", "The gap in r²SCAN+rVV10 is typically 20 to 30% too narrow, by our tests."], "caution": "Some of these results are doubtful; see the notes after them.", "values": {"surface_energy_J_per_m2": 1.19, "ionisation_energy_eV": 8.22, "electron_affinity_eV": 2.47, "ionisation_energy_hse06_eV": 9.13, "electron_affinity_hse06_eV": 2.06, "gap_at_face_eV": 4.72, "filled_surface_states_above_valence_top_eV": 1.03, "tensile_surface_stress_averaged_over_directions_N_per_m": -1.0, "outer_atoms_move_out_from_slab_middle_A": {"Si": -0.75, "O": -0.17}}, "measured": ["Measured on Al2Si2O5(OH)4 (kaolinite, P1): surface energy 0.25 J/m² (basal face, in dry atmosphere)."], "structure": {"cell": {"a": 5.14, "b": 8.928, "c": 14.252, "beta": 96.56}, "sites": [["Al", "4a", 0, 0.0846, 0], ["Al", "4a", 0.0053, 0.2503, 0.499], ["H", "4a", 0.1226, 0.2459, 0.8694], ["H", "4a", 0.1421, 0.0803, 0.3716], ["H", "4a", 0.1085, 0.4427, 0.3748], ["H", "4a", 0.4311, 0.1784, 0.574], ["Si", "4a", 0.4069, 0.1009, 0.1923], ["Si", "4a", 0.4194, 0.4296, 0.1932], ["O", "4a", 0.099, 0.0817, 0.4356], ["O", "4a", 0.1523, 0.4939, 0.2282], ["O", "4a", 0.1602, 0.0327, 0.2406], ["O", "4a", 0.173, 0.3913, 0.4317], ["O", "4a", 0.1742, 0.2262, 0.9353], ["O", "4a", 0.3374, 0.2719, 0.5755], ["O", "4a", 0.3422, 0.1108, 0.0799], ["O", "4a", 0.4114, 0.4209, 0.0805], ["O", "4a", 0.4651, 0.2642, 0.2402]], "relaxed_in": "r²SCAN+rVV10", "starting_structure": "a measured one from the Crystallography Open Database", "slab": {"atoms": 170, "thickness_A": 22.3, "surface_cell": {"a": 5.14, "b": 14.25, "gamma": 83.4}}}, "ground_state": {"method": "r²SCAN+rVV10", "program": "dft", "energy_above_hull_meV_per_atom": 10, "magnetic_order": "none"}, "notes_on_the_results": {"notes": ["Those differ slightly, which adds to the error of any difference between the runs, and can by itself fail a check.", "Relaxing forms new H–O bonds of 1.02 Å.", "It moves H atoms by up to 2.1 Å, so the values are of a face that has rearranged, and may no longer end as it was cut."]}, "run_times": {"this_property": ["The learned potential PET-OMat, first guess at the structure, which DFT may not use (34 atoms): 25 s on 4 vCPUs (Intel Xeon).", "The learned potential PET-OMat, screening and relaxations of candidate slabs, 3 runs: from 4.5 min (at most 128 atoms, 1 face) to 18 min (at most 200 atoms, 9 faces) on 16 vCPUs (AMD EPYC), summing to 33 min.", "r²SCAN+rVV10 single point, 2 runs (68 atoms, cell with vacuum): 3.0 min (16 k-points) and 8.7 min (121 k-points) on 16 vCPUs (Intel Xeon).", "r²SCAN+rVV10 single point, 6 runs: from 9 s (34 atoms, 32 k-points) to 89 s (34 atoms, 605 k-points) on 16 vCPUs (Intel Xeon), summing to 4.2 min.", "r²SCAN+rVV10 relaxation in a fixed cell, 2 runs (8 k-points, cell with vacuum): 2.2 min (102 atoms, 7 steps) and 2.6 min (170 atoms, 9 steps) on 16 vCPUs (Intel Xeon).", "r²SCAN+rVV10 single point with band energies, 3 runs: from 4 s (34 atoms, 30 k-points, bands at 1 k-point) to 2.3 min (170 atoms, 8 k-points, bands at 22 k-points, cell with vacuum) on 16 vCPUs, summing to 2.6 min.", "HSE06 single point with band energies (34 atoms, 30 k-points, bands at 2 k-points): 79 s on 16 vCPUs (Intel Xeon).", "HSE06 single point (102 atoms, 3 k-points, cell with vacuum): 2.5 min on 16 vCPUs (Intel Xeon).", "Together these used 16 vCPU-hours.", "These runs were for 2 cuts of its faces together."]}}